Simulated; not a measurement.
{"formula": "CaYPd2Al4", "space_group": "Amm2", "property": "orbital make-up of the electronic states", "method": {"name": "r²SCAN, with Löwdin's projections of the states", "program": "our DFT code", "known_error": "In our tests on 61 crystals, our DFT code and VASP agreed within 0.05 eV on a centre and 1 point on a share nine times in ten, but another choice of orbitals often changes a share by 10 to 60% of itself, and typically moves a centre by 0.1 eV, or by 0.3 for an early metal's d and 0.7 for a metal's p."}, "notes": ["Our DFT code projects the states on free atoms' orbitals, made orthogonal by Löwdin's method, and our own script averages over energy, so counts and shares are approximate.", "A shell's centre is the mean energy of the middle 80% of its filled states, over all its element's atoms, and its marks are the means around their 10% and 90% points. Its count includes its share of the bonds, so a formally empty shell has one too.", "Energies are from the Fermi level, and states are counted down to −12 eV, or −17 for Y 4d and Al 3p. A shell may have gaps between its marks, so its centre is a mean and needn't be a level. Weight in a distant band can pull a mark far out, and the centre too.", "Densities of states are of both spins, and are converged to about 5%, except beside narrow peaks and in dips. Those at the Fermi level are averaged over about 0.1 eV, so beside a steep edge they take in its tail.", "The rest of the states lies in shells that aren't named, such as most elements' outer s, or in no orbital, as between the atoms. Most metals' empty p shells aren't projected on, so their neighbours' counts and shares take in part of that weight.", "The empty d shell of Ca is projected on for the shares, and not for the counts.", "The d shells of Ca and Y are wide enough to take in part of the neighbours' states, so their weight in the filled states and at the Fermi level can be too high."], "values": {"filled_shells": {"Y 4d": {"electrons_per_atom": 2.1, "centre_eV": -2.29, "lower_mark_eV": -5.9, "upper_mark_eV": -0.3}, "Pd 4d": {"electrons_per_atom": 9.3, "centre_eV": -3.98, "lower_mark_eV": -5.2, "upper_mark_eV": -2.6}, "Al 3p": {"electrons_per_atom": 2.3, "centre_eV": -2.72, "lower_mark_eV": -6.2, "upper_mark_eV": -0.5}}, "states_at_the_fermi_level_per_eV_per_atom": 0.46, "mean_states_per_eV_per_atom_in_ranges_from_the_fermi_level": {"−1.5 to 0 eV": 0.49, "−0.3 to 0 eV": 0.47, "0 to 0.3 eV": 0.45, "0 to 1.5 eV": 0.33}, "shares_at_the_fermi_level_percent": {"Al 3p": 45, "Y 4d": 23, "Ca 3d": 10, "Pd 4d": 7, "the rest": 14}, "states_at_the_fermi_level_per_eV_per_atom_of_its_element": {"Ca 3d": 0.38, "Y 4d": 0.86, "Pd 4d": 0.13, "Al 3p": 0.42}}, "structure": {"cell": {"a": 7.1, "b": 4.239, "c": 10.318}, "sites": [["Ca", "2a", 0, 0, 0], ["Y", "2b", 0.5, 0, 0.1264], ["Pd", "2a", 0, 0, 0.2769], ["Pd", "2b", 0.5, 0, 0.8484], ["Al", "4c", 0.1956, 0, 0.7177], ["Al", "4c", 0.3066, 0, 0.4095]], "relaxed_in": "r²SCAN", "starting_structure": "a calculated one from the Open Quantum Materials Database"}, "ground_state": {"method": "r²SCAN", "program": "our DFT code", "energy_above_hull_meV_per_atom": 12, "magnetic_order": "none"}, "notes_on_the_results": {"notes": ["Within 1.5 eV of the Fermi level the density of states, per eV and atom and averaged over about 0.1 eV, is highest (0.75) at the upper end of that range. Within 1.5 eV of the Fermi level it is lowest (0.19) at +0.95 eV."]}, "run_times": {"this_property": ["Our DFT code, r²SCAN single point with density of states, 2 runs (8 atoms, 405 k-points, 2,890-point k-mesh for the density of states): 27 to 47 s each on 16 vCPUs (AMD EPYC).", "Of these, the runs added for the analysis of the shells (methods run: r²SCAN) used 13 vCPU-minutes.", "Of these, the runs added for the analysis of the Fermi level (methods run: r²SCAN) used 7.2 vCPU-minutes.", "A calculation may also rest on runs that weren't added for it."]}}